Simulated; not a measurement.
{"formula": "Cs2WCl6", "space_group": "Fm-3m", "property": "Bader charges", "method": {"name": "r²SCAN+U+rVV10 (U = 3 eV on W), with Bader's analysis of the density", "program": "our DFT code", "known_error": "In our tests on over 100 crystals, our DFT code's and VASP's mean charges of an element differed by 0.01 e in the median, and by about 0.3 e at most, in perchlorates, where our DFT code's match a calculation with all the electrons."}, "notes": ["A Bader charge is not an oxidation state: in a salt it's usually smaller, and in an alloy it also counts how the atoms share the space.", "Our own script averages the atoms' charges, and gives any maximum of the density on a bond between two like atoms of a non-metal or metalloid to those atoms.", "The values leave out spin–orbit coupling.", "The remaining notes are on the crystal's structure and ground state.", "The magnetic orders were compared without spin–orbit coupling, which is strong on W, and can change which is lowest.", "r²SCAN+U+rVV10 can choose the wrong magnetic order, or give one to a crystal that really has none."], "caution": "The crystal's structure or ground state is in some doubt; see the notes after the results.", "values": {"mean_charges_e": {"Cs": 0.88, "W": 2.13, "Cl": -0.65}, "mean_basin_volumes_Å3": {"Cs": 35.2, "W": 12.8, "Cl": 30.2}}, "structure": {"cell": {"a": 10.206}, "sites": [["Cs", "8c", 0.25, 0.25, 0.25], ["W", "4a", 0, 0, 0], ["Cl", "24e", 0.2354, 0, 0]], "relaxed_in": "r²SCAN+U+rVV10 (U = 3 eV on W)", "starting_structure": "a measured one from the Crystallography Open Database"}, "ground_state": {"method": "r²SCAN+U+rVV10", "program": "our DFT code", "energy_above_hull_meV_per_atom": 0, "magnetic_order": "antiferromagnetic"}, "notes_on_the_results": {"notes": ["The remaining notes are on the crystal's structure and ground state.", "The spins lie 7.2 Å or more apart and hardly couple, so they would be paramagnetic at all but the lowest temperatures.", "The gap in r²SCAN+U+rVV10 may be too narrow, but a U on Mo or W can also open a gap in a crystal that is really a metal."]}, "run_times": {"this_property": ["Our DFT code, r²SCAN+U+rVV10 single point with Bader charges (18 atoms, 108 k-points, spin-polarised): 36 s on 16 vCPUs (AMD EPYC)."]}}